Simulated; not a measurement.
{"formula": "LiHAt", "space_group": "C2/m", "property": "spin–orbit splittings at the band edges", "method": {"name": "r²SCAN with spin–orbit coupling", "program": "dft", "known_error": "In our tests on 11 semiconductors with no atom heavier than tellurium, r²SCAN's split-off energies were typically 5% under the measured ones (in Carrier and Wei, arXiv:cond-mat/0403409), while its gaps are usually too narrow, and its spin splittings have had only one test against measurement (Sakano et al., arXiv:1205.3005)."}, "notes": ["The bands, and so the gap, were made self-consistent with spin–orbit coupling, with no atom moved.", "The crystal has an inversion, which with time reversal keeps every level twofold, so no band's spins are split.", "Coordinates of k are in the reciprocal axes of the conventional cell.", "The remaining notes are on the crystal's structure and ground state.", "Nearly all the compounds of At from which the hull is built are copies of like elements' compounds, so a missing competing phase is likelier than usual.", "Spin–orbit coupling, left out unless a result names it, is strong in At. In our r²SCAN tests it raised four astatides' formation energies by 0.2 eV per At atom, lowered KAtF₄'s by as much, and narrowed the astatides' gaps by up to 0.9 eV.", "The gap in r²SCAN+rVV10 is typically 20 to 30% too narrow, by our tests.", "With spin–orbit coupling a gap in r²SCAN+rVV10 is usually too narrow, so it needn't be nearer the real one than the gap without."], "caution": "Some of these results are doubtful; see the notes after them.", "structure": {"cell": {"a": 8.179, "b": 4.746, "c": 8.427, "beta": 90.24}, "sites": [["Li", "4i", 0.1677, 0, 0.3762], ["H", "4i", 0.4627, 0, -0.0254], ["At", "4i", 0.1671, 0, 0.7198]], "relaxed_in": "r²SCAN+rVV10", "starting_structure": "a guess, made by putting other elements into another crystal's structure, with its cell estimated from like compounds, by learned potentials and a fit to DFT's volumes"}, "values": {"r²SCAN_gap_without_the_coupling_eV": 4.64, "r²SCAN_gap_with_the_coupling_eV": 3.75, "valence_top_at": "Γ", "conduction_bottom_at": "zone-boundary point k = (1, 0, −0.5)", "valence_spin_splitting_meV": 0, "valence_spin_splitting_coefficient_α_eV_Å": 0, "conduction_spin_splitting_meV": 0, "conduction_spin_splitting_coefficient_α_eV_Å": 0}, "ground_state": {"method": "r²SCAN+rVV10", "program": "dft", "energy_above_hull_meV_per_atom": 27, "magnetic_order": "none"}, "notes_on_the_results": {"notes": ["Without the coupling, the valence edge at Γ has three levels within 94 meV. With it, the second pair of levels there lies 85 meV lower than the first, and the third 416 meV lower. The closest fit to one threefold level has a split-off energy of 366 meV. That doesn't count as a value, since without the coupling another level lies only 244 meV beyond them, and may be among those pairs.", "Without the coupling, the conduction edge isn't a threefold level that lies clear of the other bands, so it gets no split-off energy."]}, "run_times": {"this_property": ["r²SCAN single point, 2 runs (6 atoms): 7 s (64 k-points) and 15 s (256 k-points) on 4 vCPUs (Intel Xeon).", "r²SCAN single point with band energies, 3 runs (6 atoms, 64 k-points): from 7 s (bands at 11 k-points) to 18 s (bands at 121 k-points) on 4 vCPUs (Intel Xeon), summing to 33 s.", "r²SCAN+SOC single point with band energies (6 atoms, 64 k-points, with a search for the band edges over many further k-points): 88 s on 16 vCPUs (Intel Xeon).", "Together these used 27 vCPU-minutes."]}}